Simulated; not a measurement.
{"formula": "CaIrPdGe2", "space_group": "I-4m2", "property": "electric field gradients and quadrupole couplings", "method": {"name": "r²SCAN", "program": "our DFT code", "known_error": "These runs use's own PAW data, which differ from the ground state's."}, "notes": ["The gradients are for atoms at rest. Vzz is the tensor's principal value of largest size. A coupling is the size of eQVzz/h, for the isotope's tabulated quadrupole moment Q (Stone, IAEA, INDC(NDS)-0833, 2021).", "Spin–orbit coupling is left out, which can move the gradients at and beside Ir. In our tests it moved some heavy elements' by next to nothing, and Bi's in Bi₂Se₃ by over half."], "caution": "Some of these results are doubtful; see the notes after them.", "values": {"sites": {"Ca": {"Vzz_1e21_V_per_m2": -1.37, "asymmetry": 0.0, "isotope": "43Ca", "quadrupole_coupling_size_MHz": 1.35, "highest_NQR_line_MHz": 0.29}, "Ir": {"Vzz_1e21_V_per_m2": -9.47, "asymmetry": 0.0, "Vzz_axis": "along c", "isotope": "191Ir", "quadrupole_coupling_size_MHz": 187, "highest_NQR_line_MHz": 93.4}, "Pd": {"Vzz_1e21_V_per_m2": 2.53, "asymmetry": 0.0, "isotope": "105Pd", "quadrupole_coupling_size_MHz": 40.3, "highest_NQR_line_MHz": 12.1}, "Ge": {"Vzz_1e21_V_per_m2": -4.92, "asymmetry": 0.32, "isotope": "73Ge", "quadrupole_coupling_size_MHz": 23.3, "highest_NQR_line_MHz": 3.85}}}, "structure": {"cell": {"a": 4.189, "c": 10.406}, "sites": [["Ca", "2a", 0, 0, 0], ["Ir", "2c", 0, 0.5, 0.25], ["Pd", "2d", 0, 0.5, 0.75], ["Ge", "4e", 0, 0, 0.3767]], "relaxed_in": "r²SCAN", "starting_structure": "a calculated one from the Alexandria database"}, "ground_state": {"method": "r²SCAN", "program": "our DFT code", "energy_above_hull_meV_per_atom": 41, "magnetic_order": "none"}, "notes_on_the_results": {"notes": ["By Löwdin's projections in our DFT code, Ir's d orbitals hold 8.14 electrons, and dxy + dx²−y² − (dxz + dyz)/2 − dz² is −0.13, with z along the axis of Vzz. These counts move charge from anions to cations, so they compare only between sites with like neighbours, and to about 0.03 electron. A positive imbalance makes Vzz more positive, but uneven p orbitals, which aren't counted, often outweigh it.", "The gradient at Pd is what is left of large parts that cancel. In our repeats of gradients over 0.3 × 10²¹ V/m² that passed our other checks, our DFT code's and VASP's sizes differed by over a quarter at 3 of 36 sites of Pd.", "The gradient at Ir is less sure than the known error says.", "At Ca, Pd and Ge, a coarser mesh of k-points may change the gradient by up to a quarter, or by 0.04 × 10²¹ V/m² where it is small."]}, "run_times": {"this_property": ["Our DFT code, r²SCAN single point with electric field gradients (5 atoms, 4,608 k-points): 1.8 min on 4 vCPUs (Intel Xeon).", "Our DFT code, r²SCAN single point with electric field gradients on a coarser k-mesh as a check (5 atoms, 2,025 k-points): 21 s on 4 vCPUs (Intel Xeon).", "Our DFT code, r²SCAN single point (5 atoms, 972 k-points): 13 s on 4 vCPUs (AMD EPYC).", "Together these used 9.5 vCPU-minutes."]}}